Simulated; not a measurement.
{"formula": "KPt2Pb2", "space_group": "C2/m", "property": "relaxed structure and formation energy", "method": {"name": "r²SCAN", "program": "dft", "known_error": "On alloys and other crystals with few anions or none in our tests, it missed measured formation enthalpies by 0.05 eV per atom and volumes by 1.5% on average. Its competing phases and elements may have used any of our builds. Put on one zero, their energies agreed within 0.13 meV per atom in nine of ten, but about one magnetic run in fifty ended in another state."}, "notes": ["A learned potential took the relaxation's first steps, and DFT finished it. No distortion of lower symmetry was looked for, except any that an order of spins or orbitals brings, so the crystal may be unstable against one.", "The values with spin–orbit coupling rest on a further run, with no atom moved. All the others leave it out. In our tests on four compounds of Pb, formation energies lay 0.12 eV per atom below measured enthalpies on average without the coupling, and 0.03 below with it.", "The hull is built from a list of measured and predicted phases of these elements, in the same method. Most of those were relaxed by a learned potential and then loosely by DFT, which in a few left the potential's cell as it was.", "In our tests the cohesive energies of 22 transition metals missed by 0.4 eV per atom on average, and a compound carries its elements' errors in proportion.", "Without spin–orbit coupling, which lowers free atoms of Tl, Pb, Bi and Po, the cohesive energy is too high.", "The states at the Fermi level are averaged over about 0.1 eV.", "The formation energy is relative to bcc K, fcc Pt and fcc Pb.", "Our list of phases has no other structure of this formula, so none was compared."], "structure": {"cell": {"a": 11.938, "b": 4.535, "c": 5.213, "beta": 107.08}, "sites": [["K", "2a", 0, 0, 0], ["Pt", "4i", 0.2505, 0, 0.848], ["Pb", "4i", 0.3507, 0, 0.4221]], "relaxed_in": "r²SCAN", "before_relaxation": {"source": "a calculated one from the Open Quantum Materials Database", "space_group": "C2/m", "cell": {"a": 12.027, "b": 4.573, "c": 5.307, "beta": 106.9}, "sites": [["K", "2a", 0, 0, 0], ["Pt", "4i", 0.2512, 0, 0.8494], ["Pb", "4i", 0.3514, 0, 0.4239]]}}, "values": {"formation_energy_eV_per_atom": -0.33, "energy_above_hull_meV_per_atom": 15, "cohesive_energy_eV_per_atom": 3.9, "band_gap_eV": 0.0, "states_at_fermi_level_per_eV_per_atom": 0.51, "unenhanced_sommerfeld_coefficient_mJ_per_K2_per_mol_of_atoms": 1.19, "density_g_per_cm3": 10.39, "volume_Å3_per_atom": 26.98, "magnetic_order": "none", "formation_energy_with_spin_orbit_eV_per_atom": -0.282, "band_gap_with_spin_orbit_eV": 0.0, "states_at_fermi_level_with_spin_orbit_per_eV_per_atom": 0.51, "dimensions_of_bonding": 3, "is_polar": false, "nearest_neighbours_Å": {"Pt–Pb": 2.75, "K–Pt": 3.31}, "neighbours": {"K": "6 Pt (2 at 3.31 and 4 at 3.64 Å) and 8 Pb (4 at 3.77 and 4 at 3.93 Å) [2 more Pb at 4.12 Å]", "Pt": "4 Pb (2 at 2.75, 1 at 2.81 and 1 at 2.88 Å), 2 Pt at 2.77 Å and 3 K (1 at 3.31 and 2 at 3.64 Å)", "Pb": "4 Pt (2 at 2.75, 1 at 2.81 and 1 at 2.88 Å), 3 Pb (1 at 3.41 and 2 at 3.57 Å) and 4 K (2 at 3.77 and 2 at 3.93 Å) [1 more K at 4.12 Å]"}, "lowest_mixture_of_other_formulas": [{"formula": "KPtPb2", "space_group": "Cmcm", "share_of_atoms": 0.533, "formation_energy_eV_per_atom": -0.374, "structure_is_from": "Alexandria"}, {"formula": "PtPb", "space_group": "P6_3/mmc", "share_of_atoms": 0.267, "formation_energy_eV_per_atom": -0.307, "structure_is_from": "the Materials Project"}, {"formula": "KPt2", "space_group": "P-1", "share_of_atoms": 0.2, "formation_energy_eV_per_atom": -0.321, "structure_is_from": "our own calculations"}], "energy_above_that_mixture_meV_per_atom": 15}, "notes_on_the_results": {"notes": ["The relaxed crystal is itself among the listed phases, one from OQMD.", "No lower state came from starting with parallel spins."]}, "run_times": {"relaxation_and_ground_state": ["The learned potential PET-MAD, first guess at the structure, which DFT may not use (5 atoms): 18 s on 4 vCPUs (AMD EPYC).", "r²SCAN single point, 5 runs (5 atoms): from 5 s (75 k-points, spin-polarised) to 12 s (768 k-points) on 4 vCPUs (AMD EPYC), summing to 38 s.", "r²SCAN relaxation, 2 runs (5 atoms): 11 s (768 k-points, 6 steps) and 13 s (315 k-points, 8 steps) on 16 vCPUs.", "r²SCAN single point with band energies (5 atoms, 360 k-points, bands at 465 k-points): 29 s on 16 vCPUs (Intel Xeon).", "r²SCAN single point with density of states (5 atoms, 147 k-points, 1,176-point k-mesh for the density of states): 4 s on 16 vCPUs (AMD EPYC).", "r²SCAN+SOC single point with density of states (5 atoms, 147 k-points, 1,176-point k-mesh for the density of states): 15 s on 16 vCPUs (AMD EPYC).", "Together these used 23 vCPU-minutes."]}}